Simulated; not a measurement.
{"formula": "C", "crystal": "diamond", "space_group": "Fd-3m", "property": "how much a point defect lowers the lattice thermal conductivity", "of": {"defect": "Ir on C's site", "site": "8a (0.125, 0.125, 0.125)", "charge": 0, "unpaired_electrons": 1, "masses_amu": {"Ir": 192.2, "C": 12.0}, "1e20_per_cm3_as_percent_of_the_atoms": 0.056}, "method": {"programs": "VASP 6.6.1, with our own scripts for the relaxations and force constants", "steps": ["The defect's spin and starting structure were taken from a separate search of ours in VASP, among several structures. By that search's energies in r²SCAN, set against HSE06's band edges, this is its stable charge for Fermi levels from 3.29 to 4.39 eV above the valence-band top, in a gap of 5.3 eV.", "The aim was to relax it in r²SCAN in supercells of 64 and 216 sites, and in HSE06 and PBEsol in 64, and to take its force constants from moving the nearby atoms by ±0.02 Å, for its scattering of phonons. The runs have a cutoff of 420 eV and one k-point, away from Γ, but for r²SCAN's relaxation in the small supercell, which has 4 symmetric ones."], "sites_in_the_supercells": {"small": 64, "large": 216}}, "no_result": "Its force constants in r²SCAN, in the small supercell, leave one distortion unstable, but relaxing along that gained under 1 meV. So either its well is too flat for these force constants to resolve, or the single k-point has softened it, and no harmonic scattering rates can be given.", "structure": {"host": {"cell_in_Å": {"r²SCAN": {"a": 3.561}, "HSE06": {"a": 3.543}, "PBEsol": {"a": 3.555}}, "sites_in_r²SCAN": [["C", "8a", 0.125, 0.125, 0.125]], "origin_choice": 2, "starting_structure": "a measured one from the Crystallography Open Database"}}, "run_times": ["r²SCAN relaxation in VASP, 2 runs (64 atoms): 451 to 601 s each on 32 vCPUs (AMD EPYC, Intel Xeon).", "r²SCAN relaxation in VASP, 2 runs (64 atoms): 46 to 57 s each on 16 vCPUs (Intel Xeon).", "r²SCAN force constants in VASP (64 atoms): 2,851 s on 16 vCPUs (AMD EPYC).", "the change in the force constants, and the supercell's stability: 2 s on 4 vCPUs (AMD EPYC)."]}